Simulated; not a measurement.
{"formula": "Mg2RhPd", "space_group": "Fm-3m", "property": "vacancy", "of": {"defect": "Pd vacancy", "ends_as": "Rh on Pd's site beside a vacancy of Rh", "charge": 0}, "method": {"name": "r²SCAN supercell, relaxed in a fixed cell", "program": "dft", "known_error": "In 25 pure metals the vacancy's energy was 0.3 eV from the measured one on average and up to 1.1 eV off; no alloy or metallic compound was checked, and of magnetic compounds only two oxides, whose O vacancies were 0.3 and 0.9 eV too high."}, "notes": ["It is in a supercell of 64 atoms that repeats every 10.8 Å.", "In the compound the chemical potential of Pd is at most its element's, and wherever it is lower, the vacancy costs less by as much."], "structure": {"cell": {"a": 6.226}, "sites": [["Mg", "8c", 0.25, 0.25, 0.25], ["Rh", "4a", 0, 0, 0], ["Pd", "4b", 0.5, 0.5, 0.5]], "relaxed_in": "r²SCAN", "starting_structure": "a calculated one from the Open Quantum Materials Database"}, "values": {"formation_energy_with_its_atom_put_in_its_element_eV": 1.6, "the_same_with_no_atom_moved_eV": 1.99, "element_as": "fcc Pd (space group Fm-3m, ferromagnetic in r²SCAN, unlike the real metal; the moments lower that metal by about 10 meV per Pd atom)", "change_of_net_moment_muB": 0.0}, "ground_state": {"method": "r²SCAN", "program": "dft", "energy_above_hull_meV_per_atom": 0, "magnetic_order": "none"}, "notes_on_the_results": {"notes": ["Relaxing moves the nearest atoms: 8 Mg by 0.03 Å inwards; 6 Rh by between 3.09 Å inwards and 0.01 Å outwards. One Rh atom moves into the empty site and leaves its own, so the defect is an antisite beside a vacancy of Rh. The distances that shorten by 0.4 Å or more, to under 3.6 Å, are 4 Mg–Rh from 5.16 to 2.67 Å, 1 Rh–Rh from 6.23 to 3.10 Å and 4 Rh–Rh from 4.40 to 3.11 Å.", "A learned potential (PET-OMat) gave DFT its first guess, and found no other low minimum by pushing the atoms around this vacancy. The potential also relaxed nearby atoms of other elements into the empty site. Only its lowest result was a further starting structure for DFT, with one Rh moved in from 3.1 Å away. That led to the lowest form. A form with the site still empty could persist behind a barrier, which wasn't calculated. Such a search can miss a still lower form. Also relaxed: the same site from its first guess, 0.31 eV higher (its largest move is Mg's 0.05 Å)."]}, "run_times": {"this_property": ["The learned potential PET-OMat, relaxations of a supercell with a vacancy (63 atoms, 1 defect position): 30 s on 16 vCPUs (AMD EPYC).", "r²SCAN relaxation in a fixed cell (63 atoms, 3×3×3 k-mesh, 4 steps): 21 s on 16 vCPUs (Intel Xeon).", "r²SCAN single point, 4 runs (63 atoms): from 35 s (3×3×3 k-mesh) to 82 s (6×6×6 k-mesh) on 16 vCPUs (Intel Xeon), summing to 3.8 min.", "r²SCAN single point, 2 runs (4 atoms): 6 s (432 k-points) and 11 s (3,456 k-points) on 4 vCPUs (Intel Xeon).", "r²SCAN relaxation in a fixed cell, 2 runs (3×3×3 k-mesh, 4 steps): 3.6 min (63 atoms) and 3.8 min (64 atoms) on 4 vCPUs (Intel Xeon).", "r²SCAN single point, 3 runs (63 atoms): from 3.5 min (3×3×3 k-mesh, spin-polarised) to 8.0 min (6×6×6 k-mesh) on 4 vCPUs (Intel Xeon), summing to 17 min.", "Together these used 2.8 vCPU-hours.", "Its runs, timed or not, include those on the perfect crystal, but not any shared ones behind its element's energy.", "Besides those, the learned potential PET-OMat, relaxations with an atom of another element moved into the empty site: 3 min on 16 vCPUs (Intel Xeon), for 64 vacancies at once."]}}